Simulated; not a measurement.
{"formula": "Ti3Ni2Au", "space_group": "P-3m1", "property": "orbital make-up of the electronic states", "method": {"name": "r²SCAN, with Löwdin's projections of the states", "program": "our DFT code", "known_error": "In our tests on 61 crystals, our DFT code and VASP agreed within 0.05 eV on a centre and 1 point on a share nine times in ten, but another choice of orbitals often changes a share by 10 to 60% of itself, and typically moves a centre by 0.1 eV, or by 0.3 for an early metal's d and 0.7 for a metal's p."}, "notes": ["Our DFT code projects the states on free atoms' orbitals, made orthogonal by Löwdin's method, and our own script averages over energy, so counts and shares are approximate.", "A shell's centre is the mean energy of the middle 80% of its filled states, over all its element's atoms, and its marks are the means around their 10% and 90% points. Its count includes its share of the bonds, so a formally empty shell has one too.", "Energies are from the Fermi level, and states are counted down to −12 eV, or −17 for Ti 3d. A shell may have gaps between its marks, so its centre is a mean and needn't be a level. Weight in a distant band can pull a mark far out, and the centre too.", "Densities of states are of both spins, and are converged to about 5%, except beside narrow peaks and in dips. Those at the Fermi level are averaged over about 0.1 eV, so beside a steep edge they take in its tail.", "The rest of the states lies in shells that aren't named, such as most elements' outer s, or in no orbital, as between the atoms. Most metals' empty p shells aren't projected on, so their neighbours' counts and shares take in part of that weight.", "These states are calculated without spin–orbit coupling, which would split Au 5d.", "The remaining notes are on the crystal's structure and ground state.", "r²SCAN can give a metal moments that are too large, or that the real one lacks, and can choose the wrong order."], "values": {"filled_shells": {"Ti 3d": {"electrons_per_atom": 3.0, "centre_eV": -1.85, "lower_mark_eV": -4.6, "upper_mark_eV": -0.4}, "Ni 3d": {"electrons_per_atom": 8.8, "centre_eV": -2.26, "lower_mark_eV": -3.2, "upper_mark_eV": -1.3}, "Au 5d": {"electrons_per_atom": 9.5, "centre_eV": -5.72, "lower_mark_eV": -6.2, "upper_mark_eV": -3.8}}, "states_at_the_fermi_level_per_eV_per_atom": 0.6, "mean_states_per_eV_per_atom_in_ranges_from_the_fermi_level": {"−1.5 to 0 eV": 0.81, "−0.3 to 0 eV": 0.52, "0 to 0.3 eV": 0.63, "0 to 1.5 eV": 0.94}, "shares_at_the_fermi_level_percent": {"Ti 3d": 61, "Ni 3d": 18, "Au 5d": 3, "the rest": 17}, "states_at_the_fermi_level_per_eV_per_atom_of_its_element": {"Ti 3d": 0.74, "Ni 3d": 0.33, "Au 5d": 0.12}}, "structure": {"cell": {"a": 4.281, "c": 5.414}, "sites": [["Ti", "1a", 0, 0, 0], ["Ti", "2d", "1/3", "2/3", 0.2365], ["Ni", "2d", "1/3", "2/3", 0.7399], ["Au", "1b", 0, 0, 0.5]], "relaxed_in": "r²SCAN", "starting_structure": "a calculated one from the Alexandria database"}, "ground_state": {"method": "r²SCAN", "program": "our DFT code", "energy_above_hull_meV_per_atom": 48, "magnetic_order": "antiferromagnetic"}, "notes_on_the_results": {"notes": ["Within 1.5 eV of the Fermi level the density of states, per eV and atom and averaged over about 0.1 eV, is highest (1.42) at −0.75 eV. It stays above half of that from −1.13 to −0.33 eV. Within 1.5 eV of the Fermi level it is lowest (0.41) at −1.35 eV."]}, "run_times": {"this_property": ["Our DFT code, r²SCAN single point with density of states (12 atoms, 400 k-points, 1,944-point k-mesh for the density of states, spin-polarised): 31 s on 16 vCPUs (AMD EPYC)."]}}